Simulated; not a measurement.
{"molecule": "FeF(CO)3", "what": "The cross section and rate for the ionisation of tricarbonylfluoroiron by electrons, with its polarisability, in the gas", "formula": "C3FFeO3", "ligands": {"CO": "carbonyl"}, "about": "Each species is calculated as one molecule in vacuum, in its lowest form found. Molecules are chosen to fill series, and some have never been made.", "series": ["The ions of MF(CO)3, in the gas", "The ions of Fe(CO)3X, in the gas", "The ions of FeFₙ(CO)3, in the gas", "The ions of FeF(CO)ₙ, in the gas"], "method": {"structure": "The lowest form found of the neutral, a quartet, from starts that the learned potential OrbMol-v2 proposed. It was relaxed in ωB97X-D3(BJ), in PySCF.", "cross_section": "The binary-encounter-Bethe (BEB) model of Kim and Rudd (Phys. Rev. A 50, 3954), a formula with no fitted constant, on the binding and kinetic energies of Hartree–Fock orbitals from PySCF 2.15.1. Those are in def2-TZVP. The level with the largest share (64%) of the orbital that ωB97X-D3(BJ)'s ion lacks is moved to ωB97M-V's vertical ionisation energy, as is any that lies above that, and the others keep Hartree–Fock's energies, which are often too deep. The rates depend strongly on those levels, so they're rougher than the peak. It's the total over all the ions that a collision gives, but leaves out excitation followed by autoionisation. Orbitals of like energies are listed together. Atoms beyond Ne have that basis uncontracted, and SBKJC core potentials, after Huo and Kim (Chem. Phys. Lett. 319, 576). Ionisation from those cores is left out.", "on_G₀W₀'s_levels": "The same sum, on ωB97X-D3(BJ)'s orbitals in that basis, with their binding energies from PySCF's G₀W₀ (density-fitted, by analytic continuation), and with no level moved. Each estimates a band of the photoelectron spectrum, without spin–orbit coupling, though beyond about 20 eV a real band often breaks up into satellites. Levels that DFT puts deeper than 40 eV only keep DFT's energies, and are marked so. A level's make-up is Löwdin's, in the free atoms' orbitals. Each spin has levels of its own, which only roughly stand for the ion's multiplets.", "dipole_and_polarisability": "ωB97M-V without its VV10 term, in PySCF, with all electrons in x2c-TZVPPall and diffuse functions. The polarisability is the electronic part alone, from the dipole in small static fields."}, "checks_against_measurements": ["On 1 measured peak cross section of a transition metal's compound, BEB on Hartree–Fock's levels is off by 0.30 Å² (2.0%), but that is too few to judge. BEB on G₀W₀'s levels is off by 9.7%.", "The rates, and the cross sections away from the peak, aren't checked.", "On 23 measured first photoelectron bands of transition metals' compounds (mostly closed shells), G₀W₀ is off by a mean of 0.25 eV (2.6%) and at most 0.7 eV, which passes the limit of 5% that was set beforehand. Their deeper levels aren't checked.", "On 16 measured polarisabilities (of hydrides, halides, three metallocenes and OsO4), ωB97M-V is off by a mean of 0.31 Å³ (3.6%), which passes the limit of 6% that was set beforehand, as do its trends. It had no case like this one, so this counts as unchecked."], "doubts": ["Some of these results are doubtful; see the notes after them."], "vertical_ionisation_energy_eV": {"ωB97M-V": 8.05, "PBE0-D3(BJ)": 8.22, "r²SCAN-D4": 8.57, "B2GP-PLYP-D3(BJ)": 8.17, "CCSD(T)": 8.03}, "Hartree–Fock_orbitals_[binding_eV,kinetic_eV,electrons]": [[7.0, 50.4, 1, "moved to the ionisation energy"], [10.2, 117.9, 1], [14.1, 101.6, 1], [14.4, 106.5, 2], [14.6, 78.8, 2], [15.5, 86.5, 2], [15.8, 89.4, 1], [16.6, 60.1, 2], [17.0, 52.6, 1], [17.4, 50.9, 1], [18.0, 93.0, 1], [18.2, 64.9, 1], [18.3, 55.1, 4], [18.6, 53.5, 2], [19.0, 80.2, 1], [19.2, 55.0, 2], [19.2, 115.9, 1], [19.6, 46.9, 1], [19.8, 168.5, 1], [20.4, 147.2, 1], [21.0, 136.4, 2], [21.7, 98.8, 1], [22.0, 67.2, 1], [23.2, 73.5, 3], [23.4, 67.3, 1], [39.6, 105.4, 2], [40.8, 78.2, 2], [42.5, 78.4, 4], [69.5, 102.3, 3], [82.6, 106.0, 3], [111.1, 55.8, 1], [122.1, 57.0, 1], [310.0, 436.1, 6], [562.9, 794.4, 6], [712.4, 1013.4, 2]], "BEB_cross_section_Å²": {"10 eV": 0.161, "12 eV": 0.366, "15 eV": 0.672, "20 eV": 1.85, "30 eV": 5.15, "50 eV": 8.76, "70 eV": 10.2, "100 eV": 10.9, "200 eV": 9.9, "500 eV": 6.53, "1000 eV": 4.17}, "its_peak": {"eV": 108, "Å²": 10.9}, "BEB_rate_coefficient_for_Maxwellian_electrons_m³_per_s": {"kT = 2 eV": {"value": 2e-16, "with_the_methods'_highest_and_lowest_ionisation_energies": [1.5e-16, 2e-16]}, "kT = 3 eV": {"value": 1.3e-15, "with_the_methods'_highest_and_lowest_ionisation_energies": [1.1e-15, 1.3e-15]}, "kT = 5 eV": {"value": 8.3e-15, "with_the_methods'_highest_and_lowest_ionisation_energies": [7.7e-15, 8.3e-15]}, "kT = 10 eV": {"value": 5.1e-14, "with_the_methods'_highest_and_lowest_ionisation_energies": [5e-14, 5.1e-14]}}, "on_G₀W₀'s_levels": {"G₀W₀_levels_[binding_eV,kinetic_eV,electrons,make-up]": [[7.8, 133.1, 2, "72% Fe 3d"], [9.4, 156.1, 2, "54% Fe 3d, 22% F 2p"], [9.7, 137.1, 1, "48% Fe 3d, 34% F 2p"], [10.1, 156.7, 2, "71% Fe 3d, 20% F 2p"], [12.2, 82.3, 2, "90% F 2p"], [12.8, 109.1, 2, "58% F 2p, 35% Fe 3d"], [13.0, 87.2, 1, "89% F 2p"], [13.7, 116.5, 1, "59% F 2p, 36% Fe 3d"], [15.4, 53.5, 2, "41% C 2s, 29% C 2p"], [15.7, 75.0, 2, "30% C 2s, 26% Fe 3d"], [16.8, 50.7, 3, "41% O 2p, 28% C 2p"], [16.9, 55.2, 11, "68% O 2p, 28% C 2p"], [19.9, 71.0, 5, "55% O 2p, 20% O 2s"], [20.0, 65.1, 1, "44% O 2p, 24% C 2s"], [33.1, 107.0, 2, "95% F 2s"], [36.0, 79.6, 6, "57% O 2s"], [61.5, 102.6, 3, "99% Fe 3p", "DFT's"], [65.8, 104.3, 3, "99% Fe 3p", "DFT's"], [97.0, 55.7, 1, "97% Fe 3s", "DFT's"], [101.0, 56.3, 1, "97% Fe 3s", "DFT's"], [283.7, 435.4, 6, "99% C 1s", "DFT's"], [526.3, 793.7, 6, "100% O 1s", "DFT's"], [670.9, 1012.9, 2, "100% F 1s", "DFT's"]], "BEB_cross_section_Å²": {"8 eV": 0.0146, "10 eV": 0.207, "12 eV": 0.584, "15 eV": 1.36, "20 eV": 3.44, "30 eV": 7.63, "50 eV": 11.8, "70 eV": 13.5, "100 eV": 14.1, "200 eV": 12.6, "500 eV": 8.24, "1000 eV": 5.24}, "its_peak": {"eV": 102, "Å²": 14.1}, "BEB_rate_coefficient_for_Maxwellian_electrons_m³_per_s": {"kT = 2 eV": 3.3e-16, "kT = 3 eV": 2.2e-15, "kT = 5 eV": 1.4e-14, "kT = 10 eV": 7.7e-14}, "agreement": "Its first level, at 7.79 eV, is 3% below ωB97M-V's vertical ionisation energy. Its peak is 29% above that on Hartree–Fock's levels, and its rate at kT = 3 eV is 74% above theirs."}, "in_ωB97M-V": {"dipole_moment_D": 3.89, "mean_polarisability_Å³": 11.7}, "atoms_in_ωB97X-D3(BJ)_Å": "Fe 0.000 0.000 0.000; F -0.896 -1.569 -0.120; C -1.257 1.494 -0.156; O -2.041 2.300 -0.258; C 0.914 0.094 1.729; O 1.408 0.070 2.744; C 1.318 0.127 -1.443; O 2.051 0.132 -2.303", "notes_on_the_results": {"doubts": ["The methods disagree on the spin of FeF(CO)3: the doublet is lower in r²SCAN-D4, by up to 0.13 eV. The relaxed FeF(CO)3 is taken as the quartet in every method.", "In the reference determinant of B2GP-PLYP-D3(BJ), FeF(CO)3 is a mixture of spins (⟨S²⟩ is 4.19, against 3.75 for a pure quartet), which makes B2GP-PLYP-D3(BJ) less sure."]}, "run_times": ["ωB97X-D3(BJ) relaxations of a neutral species, with its vibrations, and its single points in four functionals and with spin–orbit coupling, and its ions at that structure, its Hartree–Fock orbitals and its dipole in small fields, in PySCF (8 atoms): 1,854 s on 8 vCPUs (AMD EPYC).", "ωB97X-D3(BJ) single points of a neutral and its cation, with the neutral's Hartree–Fock orbitals and G0W0 levels, in PySCF (8 atoms): 206 s on 4 vCPUs (Intel Xeon)."]}